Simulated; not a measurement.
{"formula": "TiO(SO4)", "space_group": "Pnma", "property": "point defect", "of": {"defect": "Ti vacancy"}, "method": {"name": "r²SCAN supercell at one k-point, searched from several starting structures in PBEsol, corrected for its size, and set against HSE06's band edges", "program": "VASP 6.6.1, with our DFT code for the band edges and the permittivity, and pydefect 0.10.1 for the correction", "known_error": "This sort of defect wasn't checked systematically, but donors' levels deeper than 0.1 eV were 0.4 eV from measured ones on average, and anion vacancies' 0.6 eV; formation energies were 0.5 eV off for Schottky and Frenkel pairs, nearly all in halides, and a like calculation of neutral oxygen vacancies was 0.8 eV off."}, "notes": ["Each charge's spin was chosen at a k-point that splits degenerate levels, and in PBEsol unless another came close there, so a higher one may be the true one. Only the nearest neighbours are listed, so longer bonds may be left out.", "The remaining notes are on the crystal's structure and ground state.", "A real form can lie above another if it is made at high pressure or temperature. DFT can also misrank two forms, as r²SCAN puts rutile above anatase, and hcp Co above bcc.", "The gap in r²SCAN is typically 20 to 30% too narrow, by our tests."], "caution": "Some of these results are doubtful; see the notes after them.", "values": {"stable_charges": null, "transition_levels": null, "formation_energy_with_fermi_level_at_valence_band_top_eV": null, "formation_energy_with_fermi_level_in_mid_gap_eV": null}, "structure": {"cell": {"a": 11.115, "b": 5.254, "c": 6.585}, "sites": [["Ti", "4c", 0.0563, 0.25, 0.1564], ["S", "4c", 0.3449, 0.25, 0.9768], ["O", "4a", 0, 0, 0], ["O", "4c", 0.2146, 0.25, 0.0205], ["O", "4c", 0.4081, 0.25, 0.1741], ["O", "8d", 0.1257, 0.5189, 0.3641]], "relaxed_in": "r²SCAN", "starting_structure": "a measured one from the Crystallography Open Database"}, "ground_state": {"method": "r²SCAN", "program": "our DFT code", "energy_above_hull_meV_per_atom": 6, "magnetic_order": "none"}, "notes_on_the_results": {"notes": ["By its imaginary polar vibration the perfect crystal would distort at 0 K, and these numbers are for the undistorted form.", "Charges from +2 to −4 were calculated, in a supercell of 112 atoms whose images lie 12.4 Å apart. There, at one mean-value k-point, away from Γ, VASP relaxed 53 defect structures with PBEsol, and then, with r²SCAN, the best at each charge that the defect held. A relaxation stops, often at its first step in the second functional, once it is predicted to gain under 4 meV more in the first or 8 meV in the second, and that gain is counted. One that runs out of steps may have up to 50 meV left. The size correction (after Kumagai and Oba) uses a static permittivity taken as 13 to 159 by axis. In our DFT code's perturbation theory with r²SCAN a polar vibration is imaginary, at 80i cm⁻¹, so the crystal has no static permittivity of its own, and that vibration is taken as real and very soft.", "The band edges are HSE06's, by our DFT code, 3.7 eV apart. Aligned by the mean electrostatic potential, HSE06's valence-band top lies 0.69 eV below r²SCAN's, and its conduction-band bottom 0.44 eV above r²SCAN's, whose gap is 2.57 eV with the supercell's settings. Unless it is said below, a deep level stays put while those edges move, so its depth changes by that edge's shift.", "The defect's levels aren't settled, since at a charge of −4 the whole cell rearranged. Started from the same rearrangement, the perfect supercell falls by 0.39 eV in PBEsol, so at the search's rough settings the crystal itself isn't stable.", "The study goes on without counting those runs of the defect, so none of the numbers below is settled. That leaves no calculated state at a charge of −4, though one there may be stable. It may lie far lower, so any formation energy below may be far too high, and any charge beyond those that were calculated is a guess. Started from the distortion around one of the defect's states, the perfect supercell falls by 0.39 eV in PBEsol, and each state's energy may hold a gain of that kind. As the Fermi level rises through the gap, the defect's charge goes from +2 to +1, then 0, then −2, then −3. (+2/+1) lies 0.05 eV above the valence-band top and 3.65 eV below the conduction-band bottom. (+1/0) lies 0.54 eV above the valence-band top and 3.17 eV below the conduction-band bottom. (0/−2) lies 2.00 eV above the valence-band top and 1.71 eV below the conduction-band bottom. It takes more than one electron at once (negative U), and there the charge −1 lies 0.38 eV higher. (−2/−3) lies 2.54 eV above the valence-band top and 1.17 eV below the conduction-band bottom.", "At a charge of −3, with one unpaired electron and 81% of the atoms' spin on two O, its 6 nearest O (at first 1.78 to 2.11 Å away) move by up to 0.3 Å outwards and 0.1 Å inwards. At a charge of −2, its 6 nearest O (at first 1.78 to 2.11 Å away) move by up to 0.3 Å outwards and 0.2 Å inwards, and two O have formed a bond of 1.37 Å. At a charge of 0, with two unpaired electrons and 95% of the atoms' spin on two O, one O atom nearby moves 1.2 Å, and then has 1 O at 1.22 Å. At a charge of +1, with one unpaired electron and 83% of the atoms' spin on two O, one O atom nearby moves 2.2 Å, and then has 1 O at 1.21 Å. At a charge of +2, one O atom nearby moves 2.2 Å, into the empty site, and then has 1 O at 1.20 Å.", "Formation energy, not settled: 4.37 eV with the Fermi level in mid-gap (3.78 eV at the valence-band top and −0.22 eV at the conduction-band bottom), under the conditions of growth that favour the defect most, with a chemical potential, counted from the element at 0 K, of −8.20 eV for Ti, in equilibrium with O₂ gas at 1000 K and 1 bar and solid Ti(SO₄)₂ from our own calculations. Under the conditions that favour it least, it costs 1.90 eV more. Where the energy is below zero, the defect would form until it had moved the Fermi level.", "At a charge of −1 the defect can capture an electron from the conduction-band bottom, which frees 2.09 eV. Its luminescence isn't settled, since its levels aren't, so these numbers are only for information. The atoms then move, by 5.8 amu^½ Å in mass-weighted distance, and give 1.99 eV to phonons, so the emission peaks at 0.10 eV. Of that relaxation, 0.43 eV is the correction for the cell's size, mostly for the ions' polarisation beyond it. The motion and its forces are only those within the cell. By the forces that set off that motion, the phonons' mean energy is 53 meV, and so the Huang–Rhys factor is 38. That makes the band 0.76 eV wide at half its height in the cold, and 0.87 eV at 300 K. The two states' parabolas cross 0.00 eV up, which is the classical barrier to capture without light. Any error in HSE06's gap passes into these energies. This capture is at the level (−1/−2), 1.62 eV above the valence-band top and 2.09 eV below the conduction-band bottom. That isn't among the levels above, since the state at a charge of −1 misses being stable by 0.38 eV where it comes nearest. In that state, with one unpaired electron and 88% of the atoms' spin on two O, one O atom nearby moves 1.3 Å, and then has 1 O at 1.30 Å, while one other O atom moves 0.7 Å.", "At a charge of −2 and −4 at least one starting structure didn't settle, or rearranged the whole cell, and is left out. At a charge of −2 or above, the vacancy's holes can bond the anions around it in many ways. So further starting structures brought those anions together, or moved one towards the empty site. The most promising new structures, if any, were also relaxed in r²SCAN, and count where it finds them clearly lower. A still lower one isn't ruled out. That near the valence-band top, and at so high a charge, (+2/+1) may not lie in the gap at all, given the error of the correction for the cell's size.", "These further numbers aren't settled. A state at a charge of −4 isn't counted, since the whole cell rearranged. If it is counted, then by r²SCAN's own states, at +2, +1, 0, −1, −2, −3 and −4, (−2/−4) lies 1.64 eV below the conduction-band bottom. A rearranged cell's energy may include the 0.39 eV that the perfect supercell gains too.", "The remaining notes are on the crystal's structure and ground state.", "Its volume ends 6% larger than in the measured structure from which it began, which is beyond the usual error.", "The crystal lies 6 meV per atom above another structure of this formula, one from the Materials Project in space group C2/c."]}, "run_times": {"this_property": ["Our DFT code, r²SCAN single point (28 atoms, 24 k-points): 16 s on 4 vCPUs (AMD EPYC).", "Our DFT code, HSE06 single point with band energies (28 atoms, 30 k-points, bands at 2 k-points): 2.9 min on 16 vCPUs (AMD EPYC).", "Our DFT code, r²SCAN single point with band energies (28 atoms, 64 k-points, bands at 4 k-points): 25 s on 4 vCPUs (AMD EPYC).", "Our DFT code, r²SCAN DFPT Γ-point phonons, permittivity and Born charges with their ground state (28 atoms, 48 k-points, further k-points of its own for the field's response): 1.9 min on 16 vCPUs (AMD EPYC).", "pydefect, finite-size charge corrections, 53 runs: 2 to 6 s each on 4 vCPUs, summing to 2.3 min.", "Its runs, timed or not, include those on the perfect crystal, and any on an element, but not those behind its hull of competing phases."]}}